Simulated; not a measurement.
{"formula": "LaNiIrSnP", "space_group": "P4/nmm", "property": "Mössbauer parameters", "of": {"nucleus": "193Ir"}, "method": {"name": "r²SCAN", "program": "dft", "known_error": "These runs use's own PAW data, which differ from the ground state's."}, "notes": ["Spin–orbit coupling is left out, which can move the gradients at and beside Ir and Sn. In our tests it moved some heavy elements' by next to nothing, and Bi's in Bi₂Se₃ by over half."], "values": {"sites": {"Ir": {"isomer_shift_mm_per_s": -0.9, "quadrupole_splitting_mm_per_s": -2.55, "Vzz_1e21_V_per_m2": -16.5, "asymmetry": 0, "Vzz_axis": "along c"}}}, "structure": {"origin_choice": 2, "cell": {"a": 4.134, "c": 10.506}, "sites": [["La", "2c", 0.25, 0.25, 0.2362], ["Ni", "2c", 0.25, 0.25, 0.6589], ["Ir", "2a", 0.75, 0.25, 0], ["Sn", "2b", 0.75, 0.25, 0.5], ["P", "2c", 0.25, 0.25, 0.8694]], "relaxed_in": "r²SCAN", "starting_structure": "a calculated one from the Open Quantum Materials Database"}, "ground_state": {"method": "r²SCAN", "program": "dft", "energy_above_hull_meV_per_atom": 39, "magnetic_order": "none"}, "notes_on_the_results": {"notes": ["The parameters are for atoms at rest. Velocities are for the γ ray of 73 keV. The splitting has the sign of eQVzz, for the ground level's tabulated quadrupole moment Q of +751 mb (Stone, IAEA, INDC(NDS)-0833, 2021).", "By Löwdin's projections in the DFT code, Ir's d orbitals hold 8.02 electrons, and dxy + dx²−y² − (dxz + dyz)/2 − dz² is −0.15, with z along the axis of Vzz. These counts move charge from anions to cations, so they compare only between sites with like neighbours, and to about 0.03 electron. A positive imbalance makes Vzz more positive, but uneven p orbitals, which aren't counted, often outweigh it.", "The isomer shift is against Ir metal, from the density at the nucleus by a straight line that is fitted to the measured shifts of 7 sites. So few sites make the known error itself unsure, and five of them are complex ions, which we calculated in salts of our own choice."]}, "run_times": {"this_property": ["r²SCAN single point with electric field gradients (10 atoms, 2,250 k-points): 89 s on 4 vCPUs (Intel Xeon).", "r²SCAN single point with electric field gradients on a coarser k-mesh as a check (10 atoms, 1,014 k-points): 36 s on 4 vCPUs (Intel Xeon).", "r²SCAN single point (10 atoms, 486 k-points): 25 s on 4 vCPUs (AMD EPYC).", "Together these used 10 vCPU-minutes."]}}